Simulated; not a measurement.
{"formula": "C6H6BNO4", "space_group": "P2_1/c", "property": "orbital make-up of the electronic states", "method": {"name": "r²SCAN+rVV10, with Löwdin's projections of the states", "program": "our DFT code", "known_error": "In our tests on 61 crystals, our DFT code and VASP agreed within 0.05 eV on a centre and 1 point on a share nine times in ten, but another choice of orbitals often changes a share by 10 to 60% of itself, and typically moves a centre by 0.1 eV, or by 0.3 for an early metal's d and 0.7 for a metal's p."}, "notes": ["Our DFT code projects the states on free atoms' orbitals, made orthogonal by Löwdin's method, and our own script averages over energy, so counts and shares are approximate.", "A shell's centre is the mean energy of the middle 80% of its filled states, over all its element's atoms, and its marks are the means around their 10% and 90% points. Its count includes its share of the bonds, so a formally empty shell has one too.", "What a shell has below the lowest energy that is counted, as in the 2s bands of N, O and F, is left out, so its count can be short.", "Energies are from the valence-band top, and states are counted down to −12 eV. A shell may have gaps between its marks, so its centre is a mean and needn't be a level. Weight in a distant band can pull a mark far out, and the centre too.", "The shares of the highest filled and the lowest empty state are means over any states that are degenerate with them. Those within 0.3 eV can differ, since a flatter band nearby can outweigh that state.", "The rest of the states lies in shells that aren't named, such as most elements' outer s, or in no orbital, as between the atoms.", "The remaining notes are on the crystal's structure and ground state.", "In a crystal of molecules, the gap in r²SCAN+rVV10 was typically 35 to 45% narrower than by G₀W₀ in our tests."], "structure": {"cell": {"a": 8.013, "b": 7.522, "c": 11.745, "beta": 102.15}, "sites": [["C", "4e", 0.1063, 0.1607, 0.4364], ["C", "4e", 0.1447, 0.2371, 0.037], ["C", "4e", 0.1856, 0.5006, 0.9253], ["C", "4e", 0.268, 0.2002, 0.6292], ["C", "4e", 0.3059, 0.567, 0.0189], ["C", "4e", 0.3463, 0.037, 0.6202], ["H", "4e", 0.0804, 0.1124, 0.0431], ["H", "4e", 0.1504, 0.5722, 0.8439], ["H", "4e", 0.2429, 0.6613, 0.3622], ["H", "4e", 0.3025, 0.223, 0.2087], ["H", "4e", 0.441, 0.5116, 0.1937], ["H", "4e", 0.4326, 0.0803, 0.9066], ["B", "4e", 0.3916, 0.7457, 0.5138], ["O", "4e", 0.0481, 0.6382, 0.2521], ["O", "4e", 0.1176, 0.6541, 0.6437], ["O", "4e", 0.3415, 0.6296, 0.4227], ["O", "4e", 0.4807, 0.1977, 0.8967], ["N", "4e", 0.0276, 0.7203, 0.1588]], "relaxed_in": "r²SCAN+rVV10", "starting_structure": "a measured one from the Crystallography Open Database"}, "values": {"filled_shells": {"C 2p": {"electrons_per_atom": 2.9, "centre_eV": -4.03, "lower_mark_eV": -9.2, "upper_mark_eV": -0.5}, "H 1s": {"electrons_per_atom": 0.6, "centre_eV": -5.56, "lower_mark_eV": -9.4, "upper_mark_eV": -2.4}, "B 2p": {"electrons_per_atom": 1.3, "centre_eV": -4.4, "lower_mark_eV": -8.1, "upper_mark_eV": -1.9}, "O 2p": {"electrons_per_atom": 4.7, "centre_eV": -3.47, "lower_mark_eV": -7.9, "upper_mark_eV": -1.1}, "N 2p": {"electrons_per_atom": 2.0, "centre_eV": -7.63, "lower_mark_eV": -9.5, "upper_mark_eV": -6.1}}, "shares_within_0.3_eV_of_the_valence_band_top_percent": {"C 2p": 91, "O 2p": 8, "the rest": 1}, "shares_within_0.3_eV_of_the_conduction_band_bottom_percent": {"O 2p": 42, "N 2p": 28, "C 2p": 27, "the rest": 2}, "shares_of_the_highest_filled_state_percent": {"C 2p": 92, "O 2p": 7, "the rest": 1}, "shares_of_the_lowest_empty_state_percent": {"O 2p": 40, "C 2p": 31, "N 2p": 27, "the rest": 3}}, "ground_state": {"method": "r²SCAN+rVV10", "program": "our DFT code", "energy_above_hull_meV_per_atom": 405, "magnetic_order": "none"}, "notes_on_the_results": {"notes": ["The remaining notes are on the crystal's structure and ground state.", "Its volume ends 6% smaller than in the measured structure from which it began. The calculation leaves out thermal and zero-point expansion."]}, "run_times": {"this_property": ["Our DFT code, r²SCAN+rVV10 single point with density of states (72 atoms, 48 k-points, 280-point k-mesh for the density of states): 2.6 min on 16 vCPUs (Intel Xeon)."]}}